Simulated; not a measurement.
{"formula": "Cu2AuCl6", "space_group": "C2/c", "property": "relaxed structure and formation energy", "method": {"name": "r²SCAN+U+rVV10 (U = 3 eV on Cu)", "program": "dft", "known_error": "On oxides, oxysalts and halides of mono- and divalent Cu in our tests, each left out of the fit of its elements' energies, it missed measured formation enthalpies by 0.02 eV per atom on average. Its competing phases and elements may have used any of our builds. Put on one zero, their energies agreed within 0.13 meV per atom in nine of ten, but about one magnetic run in fifty ended in another state."}, "notes": ["A learned potential took the relaxation's first steps, and DFT finished it. No distortion of lower symmetry was looked for, except any that an order of spins or orbitals brings, so the crystal may be unstable against one.", "The values with spin–orbit coupling rest on a further run, with no atom moved and the spins started along c. All the others leave it out.", "The hull is built from a list of measured and predicted phases of these elements, in the same method. Most of those were relaxed by a learned potential and then loosely by DFT, which in a few left the potential's cell as it was.", "The energies of the metals with a U, and of O₂, F₂ and Cl₂, each have a shift that is fitted to measured formation enthalpies.", "The states at the Fermi level are averaged over about 0.1 eV.", "A label such as Cl1 counts that element's sites, in the structure's order.", "The formation energy is relative to Cu's fitted energy, fcc Au and Cl₂'s fitted energy.", "Our list of phases has no other structure of this formula, so none was compared.", "r²SCAN+U+rVV10 can choose the wrong magnetic order, or give one to a crystal that really has none."], "caution": "Some of these results are doubtful; see the notes after them.", "structure": {"cell": {"a": 11.442, "b": 10.142, "c": 7.063, "beta": 90.89}, "sites": [["Cu", "8f", 0.1689, 0.0326, 0.1728], ["Au", "4e", 0, 0.3797, 0.25], ["Cl", "8f", 0.1261, 0.4543, 0.8508], ["Cl", "8f", 0.1272, 0.2218, 0.3676], ["Cl", "8f", 0.1282, 0.1165, 0.8902]], "relaxed_in": "r²SCAN+U+rVV10 (U = 3 eV on Cu)", "before_relaxation": {"source": "a calculated one from the Alexandria database", "space_group": "C2/c", "cell": {"a": 12.042, "b": 10.522, "c": 7.384, "beta": 90.67}, "sites": [["Cu", "8f", 0.1812, 0.048, 0.1893], ["Au", "4e", 0, 0.385, 0.25], ["Cl", "8f", 0.1241, 0.4523, 0.8391], ["Cl", "8f", 0.1263, 0.229, 0.3526], ["Cl", "8f", 0.1382, 0.095, 0.9014]]}}, "values": {"formation_energy_eV_per_atom": -0.55, "energy_above_hull_meV_per_atom": 68, "band_gap_eV": 0.0, "states_at_fermi_level_per_eV_per_atom": 0.61, "unenhanced_sommerfeld_coefficient_mJ_per_K2_per_mol_of_atoms": 1.43, "density_g_per_cm3": 4.35, "volume_Å3_per_atom": 22.76, "magnetic_order": "ferromagnetic", "kind_of_order_is_decided_in_this_method": false, "net_moment_μB_per_formula_unit": 1.0, "formation_energy_with_spin_orbit_eV_per_atom": -0.556, "band_gap_with_spin_orbit_eV": 0.0, "states_at_fermi_level_with_spin_orbit_per_eV_per_atom": 0.61, "dimensions_of_bonding": 3, "is_polar": false, "nearest_neighbours_Å": {"Cu–Cl": 2.21, "Au–Cl": 2.31}, "neighbours": {"Cu": "4 Cl (2 at 2.21, 1 at 2.36 and 1 at 2.41 Å) [CuCl₄, with angles of 96 to 148°]", "Au": "6 Cl (2 at 2.31, 2 at 2.32 and 2 at 3.28 Å) [AuCl₄ square]", "Cl1": "2 Au at 2.32 and 3.28 Å and 1 Cu at 2.36 Å", "Cl2": "1 Au at 2.31 Å and 1 Cu at 2.41 Å (Au–Cl–Cu 118°)", "Cl3": "2 Cu at 2.21 Å (109° apart)"}, "shortest_distances_of_other_pairs_Å": {"Cu–Cu": 3.59}, "lowest_mixture_of_other_formulas": [{"formula": "CuCl2", "space_group": "C2/m", "share_of_atoms": 0.667, "formation_energy_eV_per_atom": -0.754, "structure_is_from": "the Materials Project"}, {"formula": "AuCl2", "space_group": "P-1", "share_of_atoms": 0.333, "formation_energy_eV_per_atom": -0.347, "structure_is_from": "the Materials Project"}], "energy_above_that_mixture_meV_per_atom": 68}, "notes_on_the_results": {"notes": ["Through its 4 Cl, Cu shares corners with 2 Cu (Cu–Cl–Cu 109°) and 3 Au. Through its 6 Cl, Au shares edges with 2 Au, and corners with 6 Cu.", "The magnetic order is undecided, since the lowest states are too close to rank with confidence.", "Occupations of the d shells' natural orbitals, out of 1 for each spin, with U = 3 eV on Cu: Cu, majority 1.00 × 3, 0.99 × 2 and minority 1.00, 0.99 × 2, 0.98, 0.70.", "The electrons with a U may settle in several states, and this is the lowest that a search found in this cell.", "The crystal comes out as a metal with its U, which suits insulators: a U favours moments, and an order of charges or orbitals that would open a gap can be missed."]}, "run_times": {"relaxation_and_ground_state": ["The learned potential PET-MAD, first guess at the structure, which DFT may not use (18 atoms): 19 s on 4 vCPUs (AMD EPYC).", "r²SCAN+U+rVV10 single point, 22 runs: from 5 s (18 atoms, 48 k-points, spin-polarised, light settings) to 5.1 min (72 atoms, 64 k-points, spin-polarised) on 16 vCPUs, summing to 18 min.", "r²SCAN+U+rVV10 single point, 2 runs (18 atoms, 18 k-points, spin-polarised, light settings): 19 to 25 s each on 4 vCPUs (Intel Xeon).", "r²SCAN+U+rVV10 search for the lowest filling of the orbitals, 2 runs (18 atoms, 8 k-points, spin-polarised, light settings): 50 s to 5.4 min each on 4 vCPUs (Intel Xeon).", "r²SCAN+U+rVV10 relaxation, 2 runs (18 atoms, spin-polarised, 7 steps): 75 s (96 k-points) and 6.2 min (256 k-points) on 16 vCPUs (Intel Xeon).", "r²SCAN+U+rVV10 single point with band energies, 3 runs (18 atoms, 256 k-points, spin-polarised): from 32 s (bands at 181 k-points) to 63 s (bands at 17 k-points) on 16 vCPUs, summing to 2.5 min.", "r²SCAN+U+rVV10 single point with density of states (18 atoms, 54 k-points, 432-point k-mesh for the density of states, spin-polarised): 17 s on 16 vCPUs (AMD EPYC).", "r²SCAN+U+rVV10+SOC single point with density of states (18 atoms, 54 k-points, 432-point k-mesh for the density of states): 68 s on 16 vCPUs (AMD EPYC).", "Together these used 8.3 vCPU-hours."]}}